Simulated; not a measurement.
{"formula": "Ba3Pd4In4", "space_group": "I-43m", "property": "plasma frequency and Fermi velocity", "method": {"name": "r²SCAN", "program": "The DFT code and BoltzTraP2 26.3.1", "known_error": "In our tests on 28 metals, its plasma frequencies missed the measured ones by 13% in the median and were mostly too high, most of all in the magnets Fe and FeSn, at 1.7 and 2.6 times the measured."}, "notes": ["BoltzTraP2 interpolated the bands from 84 irreducible k-points. The sums over the Fermi surface are at 300 K, without spin–orbit coupling. The plasma frequency is Drude's, unscreened. All electrons are taken to have one mean free path λ, which isn't calculated. Correlations that make electrons heavier are left out."], "structure": {"cell": {"a": 8.403}, "sites": [["Ba", "6b", 0, 0.5, 0.5], ["Pd", "8c", 0.1228, 0.1228, 0.1228], ["In", "8c", 0.3055, 0.3055, 0.3055]], "relaxed_in": "r²SCAN", "starting_structure": "a calculated one from the Alexandria database"}, "values": {"plasma_frequency_eV": 2.72, "rms_fermi_velocity_1e5_m_per_s": 4.02, "resistivity_times_mean_free_path_1e-16_ohm_m2": 28.8}, "ground_state": {"method": "r²SCAN", "program": "dft", "energy_above_hull_meV_per_atom": 53, "magnetic_order": "none"}, "notes_on_the_results": {"notes": ["On their own k-mesh, these sums have 0.47 states per eV and atom at the Fermi level.", "The remaining notes are on the crystal's structure and ground state.", "Another structure of this formula, one from Alexandria in space group Immm, lies 46 meV per atom below the crystal."]}, "run_times": {"this_property": ["r²SCAN single point with band energies, 2 runs (11 atoms, 6×6×6 k-mesh): 27 s (bands at 20 k-points) and 33 s (bands at 35 k-points) on 4 vCPUs (Intel Xeon).", "r²SCAN single point with band energies, 3 runs (11 atoms, 6×6×6 k-mesh): from 9 s (bands at 84 k-points) to 79 s (bands at 320 k-points) on 16 vCPUs, summing to 1.8 min.", "BoltzTraP2, band interpolation and Boltzmann transport, 3 runs (11 atoms, 8 bands): from 4 s (84 irreducible k-points) to 5 s (35 irreducible k-points) on 4 vCPUs (AMD EPYC), summing to 14 s.", "Together these used 34 vCPU-minutes."]}}